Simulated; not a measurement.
{"material": "amorphous La₀.₆Be₀.₄O₁.₃ on GaSb", "family": "amorphous insulators on silicon, germanium and other cubic channels", "design": {"channel": "GaSb", "host": "La", "guest": "Be", "share": 0.4, "nitrogen": 0}, "what": "one periodic stack of amorphous La₀.₆Be₀.₄O₁.₃ and GaSb(001), with two interfaces", "formula": "Be28Ga48La42O103Sb40", "method": "A stack is periodic, with two abrupt interfaces on GaSb(001), and has no native oxide, interlayer, hydrogen or fixed charge. Both of the channel's faces end in Ga. The insulator has just enough extra anions to take the electrons of the faces' cut bonds. The insulator was melted and quenched between the faces by the learned potential PET-MAD, with every mass set to 25 u, under restraints that keep the channel whole, its back bonds free of anions, the anions apart and the film unpolarised. Then r²SCAN relaxed it for up to about eight steps at one k-point, with the channel's inner planes held, and lined up the two sides by the potentials at their atoms. The insulator's edges are medians over 6 cells of the glass alone, which PET-MAD quenched and r²SCAN relaxed. They are from PBE0 with 1/ε∞ of exact exchange, in one snapshot of PET-MAD's zero-point and 300 K vibrations. The channel's edges are HSE06's at r²SCAN's lattice, with the valence edge raised as spin–orbit coupling raises r²SCAN's. The code is our DFT code, but for the channel's lattice and spin–orbit shift and the glass's ε∞, which are VASP's.", "check_against_measurements": {"summary": "This method failed its check, against internal photoemission from one group on 12 channels and photoemission from seven groups on silicon. Between channels, a change in the insulator's conduction edge over the channel's valence edge was 0.68 eV off (root mean square), where 0.5 was allowed and predicting no change gives 0.70. A change of insulator was 0.69 eV off for electrons, against 0.64, and 0.87 for holes, against 0.92. Without silica, both were about twice as far off as predicting no change. Against internal photoemission, the conduction edges of insulators other than silica lay 0.5 eV too low on silicon, on average, and 0.5 eV too high on germanium. Barriers for holes were 0.7 eV too high on average, and Al₂O₃'s and HfO₂'s on silicon 0.9 to 2.3 eV too high. Nine of the alloy channels weren't compared, SiGe among them. The channel's gap, which the barrier for electrons subtracts, is unchecked, as are the density, the permittivity and the bonds.", "properties": {}}, "caveats": ["The potential feels no long-range field, and it sets where the ions near the interface end up, and so the interface's dipole. Melting eight pairs again in r²SCAN moved their mean barriers by up to 0.7 eV, and the standard errors leave that out.", "A stack has a gap if r²SCAN gives it over 0.3 eV at its one k-point. The others are averaged in, and the mean is unsound if they are the majority.", "By our own rule, a cell is partly crystallised if its cations' strongest Bragg peak is over half a perfect crystal's. Glassy ones have 0.15 to 0.4 of it, and some lie between.", "The hybrid's gaps of these glasses can miss those of real films by about 2 eV either way. Silica's is 9.9 eV against a measured 8.9 (Afanas'ev and Stesmans, 2000)."], "this_stack": {"electron_barrier_ev": 2.35, "hole_barrier_ev": 2.88, "r2scan_gap_at_one_k_point_ev": 1.133}, "mean_of_all_stacks": {"electron_barrier_ev": 2.536, "hole_barrier_ev": 2.693, "percent_with_a_gap": 80.0}, "partly_crystallised": false, "strongest_bragg_peak_of_the_cations": 0.176, "mean_atom_of_the_channel_faces": {"bonds_to_insulator_anions": 2.0, "bonds_to_insulator_cations": 0.062, "bonds_along_the_face": 0.0, "share_with_under_four_bonds": 0.062}, "largest_force_left_ev_angstrom": 0.156, "quench_ps": 14.1, "structure_from_learned_potential": {"lattice_angstrom": [[12.272, 0.0, 0.0], [0.0, 12.272, 0.0], [0.0, 0.0, 33.349]], "sites_fractional": [["Ga", 0.0145, 0.0193, 0.4472], ["Ga", 0.2317, 0.2018, 0.4588], ["Ga", 0.9855, 0.4699, 0.4582], ["Ga", 0.2681, 0.8141, 0.4662], ["Ga", 0.4937, 0.9803, 0.4653], ["Ga", 0.7657, 0.301, 0.468], ["Ga", 0.5249, 0.526, 0.4688], ["Ga", 0.7307, 0.7311, 0.4598], ["Sb", 0.131, 0.3638, 0.4141], ["Sb", 0.3847, 0.1158, 0.4146], ["Sb", 0.1333, 0.8797, 0.4078], ["Sb", 0.3679, 0.6354, 0.425], ["Sb", 0.6254, 0.389, 0.4166], ["Sb", 0.858, 0.138, 0.4174], ["Sb", 0.6238, 0.8721, 0.4153], ["Sb", 0.8774, 0.6217, 0.4155], ["Ga", 0.9946, 0.2464, 0.3689], ["Ga", 0.2575, 0.0054, 0.365], ["Ga", 0.9998, 0.7477, 0.3677], ["Ga", 0.2526, 0.5044, 0.3711], ["Ga", 0.5039, 0.2539, 0.3697], ["Ga", 0.7489, 0.0015, 0.3694], ["Ga", 0.4942, 0.7466, 0.3707], ["Ga", 0.7516, 0.5019, 0.3676], ["Sb", 0.125, 0.125, 0.322], ["Sb", 0.375, 0.375, 0.322], ["Sb", 0.125, 0.625, 0.322], ["Sb", 0.375, 0.875, 0.322], ["Sb", 0.625, 0.125, 0.322], ["Sb", 0.875, 0.375, 0.322], ["Sb", 0.625, 0.625, 0.322], ["Sb", 0.875, 0.875, 0.322], ["Ga", 0.0, 0.0, 0.276], ["Ga", 0.25, 0.25, 0.276], ["Ga", 0.0, 0.5, 0.276], ["Ga", 0.25, 0.75, 0.276], ["Ga", 0.5, 0.0, 0.276], ["Ga", 0.75, 0.25, 0.276], ["Ga", 0.5, 0.5, 0.276], ["Ga", 0.75, 0.75, 0.276], ["Sb", 0.125, 0.375, 0.23], ["Sb", 0.375, 0.125, 0.23], ["Sb", 0.125, 0.875, 0.23], ["Sb", 0.375, 0.625, 0.23], ["Sb", 0.625, 0.375, 0.23], ["Sb", 0.875, 0.125, 0.23], ["Sb", 0.625, 0.875, 0.23], ["Sb", 0.875, 0.625, 0.23], ["Ga", 0.0, 0.25, 0.184], ["Ga", 0.25, 0.0, 0.184], ["Ga", 0.0, 0.75, 0.184], ["Ga", 0.25, 0.5, 0.184], ["Ga", 0.5, 0.25, 0.184], ["Ga", 0.75, 0.0, 0.184], ["Ga", 0.5, 0.75, 0.184], ["Ga", 0.75, 0.5, 0.184], ["Sb", 0.125, 0.125, 0.138], ["Sb", 0.375, 0.375, 0.138], ["Sb", 0.125, 0.625, 0.138], ["Sb", 0.375, 0.875, 0.138], ["Sb", 0.625, 0.125, 0.138], ["Sb", 0.875, 0.375, 0.138], ["Sb", 0.625, 0.625, 0.138], ["Sb", 0.875, 0.875, 0.138], ["Ga", 0.0057, 0.9941, 0.0949], ["Ga", 0.2568, 0.2413, 0.0936], ["Ga", 0.0062, 0.4961, 0.0901], ["Ga", 0.2601, 0.7397, 0.0916], ["Ga", 0.5, 0.9977, 0.0912], ["Ga", 0.7439, 0.254, 0.0917], ["Ga", 0.5107, 0.4901, 0.0881], ["Ga", 0.7478, 0.7507, 0.0932], ["Sb", 0.1444, 0.3691, 0.0449], ["Sb", 0.3934, 0.1397, 0.0457], ["Sb", 0.1266, 0.8657, 0.0488], ["Sb", 0.3882, 0.6146, 0.0386], ["Sb", 0.6388, 0.3724, 0.0363], ["Sb", 0.8744, 0.1179, 0.0543], ["Sb", 0.6222, 0.8606, 0.0432], ["Sb", 0.8742, 0.6293, 0.0476], ["Ga", 0.9915, 0.2464, 0.0103], ["Ga", 0.2597, 0.0008, 0.0148], ["Ga", 0.014, 0.7292, 0.0009], ["Ga", 0.3064, 0.4468, 0.9934], ["Ga", 0.5211, 0.2689, 0.9763], ["Ga", 0.777, 0.9746, 0.0084], ["Ga", 0.5473, 0.7004, 0.9906], ["Ga", 0.7634, 0.5275, 0.9909], ["O", 0.0731, 0.7187, 0.5813], ["Be", 0.9434, 0.1643, 0.6236], ["O", 0.5809, 0.9697, 0.6784], ["O", 0.2803, 0.8549, 0.6079], ["Be", 0.6998, 0.334, 0.8408], ["O", 0.3851, 0.8907, 0.4882], ["O", 0.3017, 0.0275, 0.6995], ["La", 0.6628, 0.1355, 0.6506], ["La", 0.079, 0.7884, 0.7091], ["La", 0.9232, 0.4004, 0.8495], ["O", 0.7369, 0.8453, 0.7062], ["La", 0.6596, 0.682, 0.5545], ["O", 0.7984, 0.5016, 0.7374], ["O", 0.7483, 0.8656, 0.8012], ["O", 0.4656, 0.4428, 0.5096], ["Be", 0.4959, 0.6579, 0.6228], ["Be", 0.9084, 0.9861, 0.8709], ["Be", 0.6738, 0.679, 0.6448], ["La", 0.5509, 0.396, 0.631], ["O", 0.8895, 0.3759, 0.4848], ["La", 0.6221, 0.9596, 0.7532], ["Be", 0.639, 0.7585, 0.9151], ["Be", 0.6949, 0.1275, 0.8578], ["O", 0.3076, 0.2616, 0.5012], ["O", 0.1004, 0.3183, 0.5465], ["Be", 0.4309, 0.1759, 0.6203], ["La", 0.6031, 0.4837, 0.9028], ["La", 0.2874, 0.9365, 0.763], ["Be", 0.5596, 0.7247, 0.711], ["O", 0.7207, 0.8539, 0.9175], ["O", 0.0106, 0.5064, 0.7102], ["O", 0.4402, 0.055, 0.6082], ["O", 0.9024, 0.6894, 0.8425], ["O", 0.0592, 0.5175, 0.8852], ["O", 0.2595, 0.5233, 0.9489], ["O", 0.7684, 0.6416, 0.6759], ["O", 0.4906, 0.8053, 0.7362], ["O", 0.5829, 0.4921, 0.7882], ["O", 0.8018, 0.7958, 0.503], ["Be", 0.5417, 0.6009, 0.7692], ["O", 0.7646, 0.3064, 0.7993], ["La", 0.8752, 0.1599, 0.7749], ["La", 0.0241, 0.4598, 0.9533], ["O", 0.8613, 0.0353, 0.9088], ["O", 0.6069, 0.5853, 0.6185], ["O", 0.2527, 0.6753, 0.8828], ["La", 0.3946, 0.9034, 0.6647], ["O", 0.4673, 0.1361, 0.9571], ["Be", 0.8495, 0.988, 0.5808], ["O", 0.3148, 0.2505, 0.8611], ["O", 0.8959, 0.3451, 0.9865], ["O", 0.6347, 0.2732, 0.5879], ["La", 0.8837, 0.7306, 0.9082], ["O", 0.7599, 0.9775, 0.6172], ["Be", 0.7273, 0.5839, 0.7139], ["O", 0.4094, 0.6154, 0.7669], ["O", 0.4542, 0.0447, 0.7666], ["O", 0.8767, 0.0218, 0.8286], ["O", 0.9921, 0.4831, 0.6293], ["Be", 0.6418, 0.8606, 0.676], ["Be", 0.0629, 0.2282, 0.9227], ["La", 0.4256, 0.9089, 0.5616], ["O", 0.9828, 0.5198, 0.7889], ["O", 0.3039, 0.0166, 0.8302], ["O", 0.1628, 0.8223, 0.5064], ["O", 0.0539, 0.5333, 0.5029], ["O", 0.6271, 0.8862, 0.5617], ["O", 0.7119, 0.0405, 0.963], ["O", 0.1616, 0.3148, 0.9326], ["O", 0.0686, 0.9644, 0.6692], ["O", 0.5595, 0.7016, 0.8027], ["O", 0.9191, 0.7998, 0.6719], ["O", 0.1186, 0.1235, 0.8985], ["O", 0.9819, 0.887, 0.8758], ["O", 0.6847, 0.3482, 0.675], ["La", 0.6588, 0.3603, 0.7483], ["La", 0.1994, 0.3269, 0.6102], ["O", 0.731, 0.7604, 0.6129], ["O", 0.8513, 0.1721, 0.6548], ["Be", 0.7336, 0.2681, 0.5573], ["O", 0.5258, 0.7657, 0.9397], ["O", 0.2406, 0.9955, 0.9609], ["O", 0.4008, 0.6056, 0.6484], ["O", 0.6756, 0.0683, 0.8174], ["La", 0.8702, 0.9837, 0.6835], ["La", 0.1659, 0.1544, 0.8316], ["O", 0.5718, 0.3174, 0.8551], ["La", 0.2544, 0.443, 0.8872], ["O", 0.9818, 0.2624, 0.7254], ["O", 0.6335, 0.5884, 0.971], ["La", 0.0435, 0.9788, 0.9403], ["Be", 0.0798, 0.5264, 0.6684], ["O", 0.4365, 0.5164, 0.8698], ["Be", 0.9226, 0.5619, 0.7443], ["O", 0.2473, 0.4902, 0.5725], ["La", 0.8178, 0.2127, 0.9398], ["O", 0.2503, 0.2575, 0.6771], ["La", 0.1104, 0.6369, 0.8302], ["O", 0.8728, 0.9057, 0.9729], ["O", 0.7866, 0.0123, 0.5355], ["Be", 0.7062, 0.8774, 0.5987], ["La", 0.388, 0.1905, 0.7223], ["O", 0.135, 0.0157, 0.5467], ["O", 0.1215, 0.6523, 0.6626], ["O", 0.1078, 0.1235, 0.4714], ["O", 0.8546, 0.6071, 0.5578], ["La", 0.4706, 0.1477, 0.8272], ["O", 0.9813, 0.9459, 0.4963], ["O", 0.4664, 0.7256, 0.5841], ["La", 0.2251, 0.7034, 0.949], ["Be", 0.1056, 0.935, 0.514], ["La", 0.8943, 0.36, 0.6747], ["O", 0.9624, 0.2983, 0.9057], ["O", 0.5919, 0.1169, 0.8854], ["O", 0.896, 0.6986, 0.7419], ["La", 0.309, 0.6058, 0.7071], ["La", 0.2402, 0.4364, 0.5105], ["O", 0.6236, 0.3017, 0.9349], ["O", 0.3812, 0.8215, 0.8093], ["O", 0.3012, 0.4061, 0.7333], ["La", 0.9458, 0.4344, 0.5569], ["O", 0.8558, 0.2745, 0.5671], ["Be", 0.6619, 0.9855, 0.5339], ["La", 0.4924, 0.2585, 0.5302], ["Be", 0.6146, 0.2455, 0.8918], ["O", 0.4437, 0.9078, 0.8787], ["La", 0.2907, 0.1773, 0.9327], ["O", 0.5739, 0.7539, 0.6652], ["Be", 0.2512, 0.3739, 0.6929], ["O", 0.8502, 0.5533, 0.9454], ["O", 0.6503, 0.6706, 0.8824], ["O", 0.4884, 0.2778, 0.7736], ["O", 0.6101, 0.6194, 0.7281], ["O", 0.489, 0.2199, 0.6604], ["O", 0.2135, 0.4781, 0.8164], ["O", 0.0203, 0.2713, 0.8109], ["La", 0.0894, 0.9166, 0.6015], ["La", 0.942, 0.8504, 0.7975], ["La", 0.4469, 0.7105, 0.8646], ["O", 0.7393, 0.4591, 0.8552], ["La", 0.5443, 0.9785, 0.9328], ["O", 0.9117, 0.872, 0.5656], ["La", 0.2479, 0.6591, 0.6036], ["O", 0.6877, 0.2704, 0.5133], ["La", 0.0022, 0.1544, 0.5339], ["Be", 0.7907, 0.9546, 0.9373], ["O", 0.0447, 0.7785, 0.9476], ["La", 0.917, 0.6703, 0.6221], ["Be", 0.8284, 0.7456, 0.7023], ["O", 0.0177, 0.1623, 0.9647], ["La", 0.4058, 0.4347, 0.8019], ["O", 0.555, 0.0367, 0.5125], ["La", 0.1157, 0.1286, 0.6988], ["La", 0.9856, 0.7185, 0.5197], ["O", 0.7365, 0.1038, 0.7259], ["O", 0.968, 0.9967, 0.7459], ["O", 0.2137, 0.1499, 0.762], ["O", 0.0461, 0.23, 0.6351], ["La", 0.0968, 0.3907, 0.7617], ["O", 0.9486, 0.0666, 0.5943], ["O", 0.1188, 0.7874, 0.7813], ["O", 0.1018, 0.6114, 0.9899], ["O", 0.397, 0.2759, 0.5932], ["Be", 0.759, 0.9753, 0.8209], ["Be", 0.4554, 0.7488, 0.7783], ["O", 0.6299, 0.6325, 0.4848], ["Be", 0.8592, 0.9101, 0.522], ["O", 0.196, 0.4592, 0.6668], ["La", 0.7322, 0.6339, 0.8143], ["Be", 0.3734, 0.9184, 0.8418], ["O", 0.75, 0.2355, 0.8722], ["O", 0.3914, 0.3464, 0.9654], ["O", 0.2722, 0.7943, 0.7075]]}, "structure_after_r2scan": {"lattice_angstrom": [[12.272, 0.0, 0.0], [0.0, 12.272, 0.0], [0.0, 0.0, 33.349]], "sites_fractional": [["Ga", 0.0134, 0.019, 0.4456], ["Ga", 0.2322, 0.2052, 0.457], ["Ga", 0.9852, 0.4708, 0.4581], ["Ga", 0.2662, 0.817, 0.465], ["Ga", 0.4894, 0.9844, 0.4618], ["Ga", 0.7667, 0.3004, 0.4688], ["Ga", 0.5206, 0.527, 0.4677], ["Ga", 0.728, 0.7312, 0.4582], ["Sb", 0.13, 0.3663, 0.4138], ["Sb", 0.3826, 0.118, 0.4124], ["Sb", 0.1319, 0.8804, 0.4064], ["Sb", 0.3674, 0.638, 0.4242], ["Sb", 0.6255, 0.3893, 0.4172], ["Sb", 0.857, 0.1386, 0.4173], ["Sb", 0.6221, 0.8728, 0.4142], ["Sb", 0.8744, 0.6195, 0.415], ["Ga", 0.9946, 0.2467, 0.369], ["Ga", 0.2572, 0.0054, 0.3641], ["Ga", 0.9982, 0.7458, 0.3677], ["Ga", 0.253, 0.5059, 0.3713], ["Ga", 0.5053, 0.2552, 0.3695], ["Ga", 0.7486, 0.0016, 0.3692], ["Ga", 0.4937, 0.7468, 0.3701], ["Ga", 0.7498, 0.5001, 0.3673], ["Sb", 0.125, 0.125, 0.322], ["Sb", 0.375, 0.375, 0.322], ["Sb", 0.125, 0.625, 0.322], ["Sb", 0.375, 0.875, 0.322], ["Sb", 0.625, 0.125, 0.322], ["Sb", 0.875, 0.375, 0.322], ["Sb", 0.625, 0.625, 0.322], ["Sb", 0.875, 0.875, 0.322], ["Ga", 0.0, 0.0, 0.276], ["Ga", 0.25, 0.25, 0.276], ["Ga", 0.0, 0.5, 0.276], ["Ga", 0.25, 0.75, 0.276], ["Ga", 0.5, 0.0, 0.276], ["Ga", 0.75, 0.25, 0.276], ["Ga", 0.5, 0.5, 0.276], ["Ga", 0.75, 0.75, 0.276], ["Sb", 0.125, 0.375, 0.23], ["Sb", 0.375, 0.125, 0.23], ["Sb", 0.125, 0.875, 0.23], ["Sb", 0.375, 0.625, 0.23], ["Sb", 0.625, 0.375, 0.23], ["Sb", 0.875, 0.125, 0.23], ["Sb", 0.625, 0.875, 0.23], ["Sb", 0.875, 0.625, 0.23], ["Ga", 0.0, 0.25, 0.184], ["Ga", 0.25, 0.0, 0.184], ["Ga", 0.0, 0.75, 0.184], ["Ga", 0.25, 0.5, 0.184], ["Ga", 0.5, 0.25, 0.184], ["Ga", 0.75, 0.0, 0.184], ["Ga", 0.5, 0.75, 0.184], ["Ga", 0.75, 0.5, 0.184], ["Sb", 0.125, 0.125, 0.138], ["Sb", 0.375, 0.375, 0.138], ["Sb", 0.125, 0.625, 0.138], ["Sb", 0.375, 0.875, 0.138], ["Sb", 0.625, 0.125, 0.138], ["Sb", 0.875, 0.375, 0.138], ["Sb", 0.625, 0.625, 0.138], ["Sb", 0.875, 0.875, 0.138], ["Ga", 0.0023, 0.9977, 0.0949], ["Ga", 0.2537, 0.2453, 0.0924], ["Ga", 0.0036, 0.4995, 0.0896], ["Ga", 0.2572, 0.7426, 0.0911], ["Ga", 0.4983, 0.9984, 0.0911], ["Ga", 0.7402, 0.2577, 0.091], ["Ga", 0.5077, 0.4941, 0.0879], ["Ga", 0.7466, 0.7521, 0.093], ["Sb", 0.1373, 0.3742, 0.0438], ["Sb", 0.3944, 0.142, 0.0458], ["Sb", 0.1253, 0.8716, 0.0484], ["Sb", 0.3829, 0.6208, 0.0401], ["Sb", 0.6328, 0.3792, 0.0357], ["Sb", 0.8705, 0.1206, 0.0536], ["Sb", 0.6201, 0.8638, 0.0437], ["Sb", 0.8712, 0.6331, 0.0464], ["Ga", 0.9796, 0.2567, 0.0097], ["Ga", 0.253, 0.0124, 0.013], ["Ga", 0.0114, 0.7382, 0.0008], ["Ga", 0.2931, 0.4644, 0.9932], ["Ga", 0.5057, 0.2814, 0.9756], ["Ga", 0.7655, 0.9845, 0.0068], ["Ga", 0.5334, 0.7145, 0.9902], ["Ga", 0.7469, 0.541, 0.9904], ["O", 0.0607, 0.7363, 0.5791], ["Be", 0.9091, 0.1987, 0.6117], ["O", 0.5548, 0.9851, 0.6728], ["O", 0.2674, 0.8814, 0.6064], ["Be", 0.6826, 0.3548, 0.8389], ["O", 0.3824, 0.8963, 0.4863], ["O", 0.283, 0.0454, 0.6969], ["La", 0.6397, 0.1469, 0.6446], ["La", 0.0532, 0.8084, 0.7084], ["La", 0.9052, 0.4184, 0.8487], ["O", 0.7145, 0.8643, 0.702], ["La", 0.6416, 0.6951, 0.5519], ["O", 0.7707, 0.5375, 0.7412], ["O", 0.7292, 0.8896, 0.7984], ["O", 0.4584, 0.4481, 0.5087], ["Be", 0.4818, 0.6883, 0.6233], ["Be", 0.8896, 0.0087, 0.8698], ["Be", 0.6602, 0.6959, 0.6414], ["La", 0.5397, 0.4176, 0.6286], ["O", 0.8936, 0.3716, 0.4854], ["La", 0.6032, 0.9729, 0.7505], ["Be", 0.6168, 0.7772, 0.9137], ["Be", 0.6792, 0.1489, 0.8558], ["O", 0.3084, 0.2599, 0.5], ["O", 0.1003, 0.3264, 0.5451], ["Be", 0.4197, 0.2097, 0.6138], ["La", 0.5847, 0.5029, 0.9003], ["La", 0.2601, 0.9617, 0.7628], ["Be", 0.5344, 0.7348, 0.7045], ["O", 0.7, 0.8725, 0.9162], ["O", 0.9832, 0.5319, 0.7082], ["O", 0.4492, 0.1058, 0.5898], ["O", 0.8818, 0.7117, 0.8429], ["O", 0.0406, 0.537, 0.8853], ["O", 0.2657, 0.5442, 0.9475], ["O", 0.7494, 0.6597, 0.6742], ["O", 0.4678, 0.8178, 0.7293], ["O", 0.5613, 0.5142, 0.7871], ["O", 0.7969, 0.8023, 0.5004], ["Be", 0.521, 0.6209, 0.7664], ["O", 0.7459, 0.3266, 0.7972], ["La", 0.8551, 0.1783, 0.7723], ["La", 0.0043, 0.4749, 0.9524], ["O", 0.8392, 0.056, 0.9073], ["O", 0.5874, 0.6047, 0.616], ["O", 0.2353, 0.693, 0.8798], ["La", 0.3689, 0.9058, 0.6667], ["O", 0.4493, 0.1518, 0.9544], ["Be", 0.8373, 0.004, 0.5762], ["O", 0.2981, 0.2779, 0.8578], ["O", 0.8819, 0.3558, 0.9874], ["O", 0.6282, 0.2901, 0.5877], ["La", 0.8645, 0.7507, 0.9093], ["O", 0.7438, 0.9939, 0.6118], ["Be", 0.7012, 0.6028, 0.7112], ["O", 0.3877, 0.6384, 0.7674], ["O", 0.4374, 0.0635, 0.7641], ["O", 0.8565, 0.0438, 0.8276], ["O", 0.9823, 0.5016, 0.6268], ["Be", 0.6195, 0.8788, 0.6721], ["Be", 0.0461, 0.246, 0.9215], ["La", 0.4146, 0.9307, 0.5591], ["O", 0.9586, 0.544, 0.7876], ["O", 0.2894, 0.0393, 0.8301], ["O", 0.1643, 0.8283, 0.506], ["O", 0.0493, 0.5418, 0.5015], ["O", 0.6171, 0.8964, 0.5565], ["O", 0.6955, 0.0561, 0.9636], ["O", 0.1443, 0.3355, 0.9316], ["O", 0.0507, 0.9831, 0.6672], ["O", 0.5477, 0.7268, 0.7955], ["O", 0.8982, 0.8198, 0.6688], ["O", 0.102, 0.1442, 0.8962], ["O", 0.9646, 0.9106, 0.8752], ["O", 0.6706, 0.3761, 0.6742], ["La", 0.6397, 0.3847, 0.747], ["La", 0.1788, 0.3533, 0.6121], ["O", 0.7183, 0.7732, 0.6089], ["O", 0.8266, 0.1887, 0.649], ["Be", 0.7312, 0.2794, 0.5596], ["O", 0.5076, 0.7832, 0.9405], ["O", 0.2241, 0.016, 0.96], ["O", 0.3798, 0.6486, 0.6502], ["O", 0.6571, 0.0913, 0.8151], ["La", 0.8503, 0.0063, 0.6801], ["La", 0.1503, 0.1806, 0.8298], ["O", 0.5556, 0.3374, 0.8536], ["La", 0.2361, 0.4661, 0.8854], ["O", 0.9609, 0.2809, 0.7225], ["O", 0.6165, 0.6007, 0.9707], ["La", 0.0283, 0.9951, 0.9377], ["Be", 0.0597, 0.5489, 0.6675], ["O", 0.4182, 0.5367, 0.8675], ["Be", 0.8981, 0.5876, 0.7429], ["O", 0.2276, 0.5113, 0.5722], ["La", 0.7997, 0.2297, 0.939], ["O", 0.2301, 0.2784, 0.6772], ["La", 0.0883, 0.6584, 0.8297], ["O", 0.8569, 0.9199, 0.9685], ["O", 0.7783, 0.0208, 0.5301], ["Be", 0.6964, 0.89, 0.5938], ["La", 0.3724, 0.2054, 0.719], ["O", 0.1304, 0.0248, 0.5446], ["O", 0.1035, 0.6738, 0.6615], ["O", 0.1095, 0.1231, 0.4686], ["O", 0.8473, 0.6137, 0.5559], ["La", 0.4559, 0.1679, 0.8246], ["O", 0.9808, 0.9463, 0.4948], ["O", 0.4499, 0.7485, 0.5825], ["La", 0.2169, 0.7205, 0.9459], ["Be", 0.105, 0.9405, 0.5123], ["La", 0.8782, 0.371, 0.669], ["O", 0.9446, 0.3164, 0.9053], ["O", 0.5772, 0.137, 0.8837], ["O", 0.8754, 0.7254, 0.7403], ["La", 0.2844, 0.6271, 0.7077], ["La", 0.2467, 0.4373, 0.5123], ["O", 0.6058, 0.3198, 0.9339], ["O", 0.3681, 0.8471, 0.8048], ["O", 0.2848, 0.4253, 0.7339], ["La", 0.9439, 0.4472, 0.556], ["O", 0.8523, 0.2831, 0.5746], ["Be", 0.6543, 0.9951, 0.5287], ["La", 0.4897, 0.2515, 0.5317], ["Be", 0.5991, 0.2655, 0.8903], ["O", 0.4301, 0.923, 0.8757], ["La", 0.2735, 0.198, 0.9311], ["O", 0.5575, 0.7705, 0.6597], ["Be", 0.2341, 0.3934, 0.6942], ["O", 0.8307, 0.5688, 0.9445], ["O", 0.6251, 0.6906, 0.8804], ["O", 0.4701, 0.2964, 0.771], ["O", 0.5783, 0.6277, 0.7216], ["O", 0.4707, 0.2377, 0.6564], ["O", 0.1893, 0.4998, 0.8142], ["O", 0.0017, 0.2939, 0.8084], ["La", 0.0711, 0.9336, 0.6002], ["La", 0.922, 0.8733, 0.7971], ["La", 0.4312, 0.7279, 0.8581], ["O", 0.7227, 0.4796, 0.853], ["La", 0.5284, 0.9961, 0.9299], ["O", 0.8968, 0.8835, 0.5643], ["La", 0.237, 0.6827, 0.6002], ["O", 0.6921, 0.2756, 0.5152], ["La", 0.0056, 0.1651, 0.5299], ["Be", 0.772, 0.9735, 0.9356], ["O", 0.0311, 0.7916, 0.9473], ["La", 0.9037, 0.6882, 0.6195], ["Be", 0.8074, 0.7664, 0.6992], ["O", 0.0044, 0.1779, 0.9628], ["La", 0.3846, 0.452, 0.7997], ["O", 0.5503, 0.0488, 0.5073], ["La", 0.095, 0.1473, 0.6966], ["La", 0.9797, 0.7269, 0.5172], ["O", 0.7208, 0.1127, 0.7234], ["O", 0.9499, 0.0157, 0.7436], ["O", 0.1929, 0.1609, 0.7605], ["O", 0.0198, 0.2568, 0.631], ["La", 0.0718, 0.4168, 0.7589], ["O", 0.9347, 0.0845, 0.5889], ["O", 0.0972, 0.8107, 0.781], ["O", 0.0971, 0.621, 0.9874], ["O", 0.3821, 0.3138, 0.591], ["Be", 0.7394, 0.9985, 0.8184], ["Be", 0.4368, 0.7701, 0.7733], ["O", 0.6253, 0.6347, 0.4833], ["Be", 0.8504, 0.9164, 0.5198], ["O", 0.1743, 0.4797, 0.6701], ["La", 0.7192, 0.6513, 0.8099], ["Be", 0.3602, 0.9393, 0.8389], ["O", 0.7331, 0.2572, 0.8707], ["O", 0.3741, 0.3565, 0.9679], ["O", 0.247, 0.8152, 0.7093]]}, "definitions": "The barrier for holes is the channel's valence edge less the insulator's, and that for electrons is the insulator's conduction edge less the channel's. By our own rule, the glass's valence edge passes over one filled level for every 20 anions, which in oxides usually puts it 0.2 to 0.7 eV under the highest, and with nitrogen can put it further. Its conduction edge passes over up to as many empty levels that are spread over fewer than ten atoms.", "run_times": ["r²SCAN and HSE06 on the channel's crystal in our DFT code (8 atoms): 64 s on 16 vCPUs (AMD EPYC).", "melt, quench and vibrations of the glass with PET-MAD, 6 runs (108 atoms): 2,262 to 2,686 s each on 4 vCPUs (AMD EPYC).", "r²SCAN relaxation of the glass in our DFT code, 6 runs (108 atoms): 210 to 685 s each on 16 vCPUs (AMD EPYC, Intel Xeon).", "levels of the glass in our DFT code, once with HSE06 and twice with dielectric-dependent PBE0, 6 runs (108 atoms): 259 to 440 s each on 16 vCPUs (AMD EPYC, Intel Xeon).", "melt and quench of the insulator on the channel with PET-MAD, 10 runs (261 atoms): 634 to 1,539 s each on 16 vCPUs (AMD EPYC, Intel Xeon).", "r²SCAN relaxation of the stack in our DFT code, 10 runs (261 atoms): 400 to 1,445 s each on 16 vCPUs (AMD EPYC, Intel Xeon)."]}